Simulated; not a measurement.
{"formula": "Li6AuSn", "space_group": "R-3m", "property": "Mössbauer parameters", "of": {"nucleus": "197Au"}, "method": {"name": "r²SCAN", "program": "dft", "known_error": "Those of linear gold(I) were 11 to 38% too small, and those of square-planar gold(III) up to 1.9 mm/s off, most of all where the measured one is near zero."}, "notes": ["Spin–orbit coupling is left out, which can move the gradients at and beside Au and Sn. In our tests it moved some heavy elements' by next to nothing, and Bi's in Bi₂Se₃ by over half.", "The line was fitted to shifts from −1.47 to +2.45 mm/s, so one outside that range may be further off."], "values": {"sites": {"Au": {"isomer_shift_mm_per_s": null, "quadrupole_splitting_mm_per_s": 1.46, "Vzz_1e21_V_per_m2": 13.8, "asymmetry": 0, "Vzz_axis": "along c (towards a neighbouring Li)"}}}, "structure": {"cell": {"a": 4.577, "c": 22.016}, "sites": [["Li", "6c", 0, 0, 0.1209], ["Li", "6c", 0, 0, 0.2417], ["Li", "6c", 0, 0, 0.3712], ["Au", "3a", 0, 0, 0], ["Sn", "3b", 0, 0, 0.5]], "relaxed_in": "r²SCAN", "starting_structure": "a calculated one from the Alexandria database"}, "ground_state": {"method": "r²SCAN", "program": "dft", "energy_above_hull_meV_per_atom": 12, "magnetic_order": "none"}, "notes_on_the_results": {"notes": ["The parameters are for atoms at rest. Velocities are for the γ ray of 77.3 keV. The splitting has the sign of eQVzz, for the ground level's tabulated quadrupole moment Q of +547 mb (Stone, IAEA, INDC(NDS)-0833, 2021).", "At Au the isomer shift comes out as +5.85 mm/s.", "By Löwdin's projections in the DFT code, Au's d orbitals hold 9.88 electrons, and dxy + dx²−y² − (dxz + dyz)/2 − dz² is −0.01, with z along the axis of Vzz. These counts move charge from anions to cations, so they compare only between sites with like neighbours, and to about 0.03 electron. A positive imbalance makes Vzz more positive, but uneven p orbitals, which aren't counted, often outweigh it.", "The isomer shift is against a source in Pt, from the density at the nucleus by a straight line that is fitted to the measured shifts of 12 sites. It misses those by nearly a fifth of their range, so the shift isn't given as a value."]}, "run_times": {"this_property": ["r²SCAN single point with electric field gradients (8 atoms, 2,916 k-points): 29 s on 4 vCPUs (Intel Xeon).", "r²SCAN single point with electric field gradients on a coarser k-mesh as a check (8 atoms, 1,372 k-points): 20 s on 4 vCPUs (Intel Xeon).", "r²SCAN single point (8 atoms, 864 k-points): 20 s on 4 vCPUs (Intel Xeon).", "Together these used 4.6 vCPU-minutes."]}}